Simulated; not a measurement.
{"formula": "VPdAsO", "space_group": "P4/nmm", "property": "magnetic moments under pressure", "method": {"name": "r²SCAN, from cells of slightly less and more volume with the shape and atoms relaxed, at 0 K", "program": "dft", "known_error": "In our tests of r²SCAN on three strongly magnetic metals, the net moment's fall with pressure was within 12% of the measured one in two of them, but three times too small in YFe₂, and in 29 crystals whose d ln m/d ln V was 1 or more, another meta-GGA found no magnetic order in half, and typically differed by a factor of two in the rest."}, "notes": ["The remaining notes are on the crystal's structure and ground state.", "r²SCAN can give a metal moments that are too large, or that the real one lacks, and can choose the wrong order."], "caution": "Some of these results are doubtful; see the notes after them.", "values": {"log_moment_slope_with_log_volume": 0.84, "hydrostatic_bulk_modulus_GPa": 68.0}, "structure": {"origin_choice": 2, "cell": {"a": 3.637, "c": 9.072}, "sites": [["V", "2c", 0.25, 0.25, 0.4008], ["Pd", "2a", 0.75, 0.25, 0], ["As", "2c", 0.25, 0.25, 0.8028], ["O", "2b", 0.75, 0.25, 0.5]], "relaxed_in": "r²SCAN", "starting_structure": "a calculated one from the Open Quantum Materials Database"}, "ground_state": {"method": "r²SCAN", "program": "dft", "energy_above_hull_meV_per_atom": 412, "magnetic_order": "antiferromagnetic"}, "notes_on_the_results": {"notes": ["With 2% less and more volume (steps of 0.02 in ln V), and the shape and atoms relaxed, in the same magnetic order, the pressure changes by +1.45 and −1.27 GPa, which is a bulk modulus of 68.0 GPa. Each 1% of volume changes a by 0.23% and c by 0.55%.", "The integral of the spin density's size, which is 0.64 μB per atom, changes by −1.74% when squeezed and by +1.62% when stretched, so d ln m/d ln V is 0.84.", "A small strain leads to a lower energy, so the structure may be unstable, and these results are for it with its symmetry kept."]}, "run_times": {"this_property": ["r²SCAN relaxation in a fixed cell, 7 runs (16 atoms, 392 k-points, spin-polarised): from 39 s (2 steps) to 92 s (3 steps) on 16 vCPUs (Intel Xeon), summing to 7.6 min."]}}